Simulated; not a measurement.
{"formula": "NiPt", "space_group": "Pm", "property": "electric field gradients and quadrupole couplings", "method": {"name": "r²SCAN", "program": "our DFT code", "known_error": "These runs use our DFT code's usual PAW data, as the ground state did."}, "notes": ["The gradients are for atoms at rest. Vzz is the tensor's principal value of largest size. A coupling is the size of eQVzz/h, for the isotope's tabulated quadrupole moment Q (Stone, IAEA, INDC(NDS)-0833, 2021). A site's number counts its element's sites in the structure's order.", "Spin–orbit coupling is left out, which can move the gradients at and beside Pt. In our tests it moved some heavy elements' by next to nothing, and Bi's in Bi₂Se₃ by over half.", "The gradients are those of the magnetic state, whose order, uneven filling of the orbitals or slight distortion can give a site a gradient or an asymmetry that the structure's symmetry forbids. Where it makes a site's atoms differ, the largest is given. An NQR line leaves out the hyperfine field of that order, which would split it.", "The remaining notes are on the crystal's structure and ground state.", "r²SCAN can give a metal moments that are too large, or that the real one lacks, and can choose the wrong order."], "caution": "Some of these results are doubtful; see the notes after them.", "structure": {"cell": {"a": 7.891, "b": 2.706, "c": 7.935, "beta": 109.61}, "sites": [["Ni", "1a", 0, 0, 0], ["Ni", "1a", 0.0003, 0, 0.3347], ["Ni", "1a", 0.4882, 0, 0.5057], ["Ni", "1a", 0.4991, 0, 0.8295], ["Ni", "1b", 0.257, 0.5, 0.5924], ["Ni", "1b", 0.757, 0.5, 0.4198], ["Pt", "1a", 0.5113, 0, 0.186], ["Pt", "1a", 0.9999, 0, 0.6535], ["Pt", "1b", 0.2418, 0.5, 0.2657], ["Pt", "1b", 0.255, 0.5, 0.916], ["Pt", "1b", 0.7331, 0.5, 0.7385], ["Pt", "1b", 0.7635, 0.5, 0.0888]], "relaxed_in": "r²SCAN", "starting_structure": "a calculated one from the Alexandria database"}, "values": {"sites": {"Ni1": {"Vzz_1e21_V_per_m2": -1.0, "asymmetry": 0.07, "isotope": "61Ni", "quadrupole_coupling_size_MHz": 3.94, "highest_NQR_line_MHz": 1.97}, "Ni2": {"Vzz_1e21_V_per_m2": -1.54, "asymmetry": 0.62, "isotope": "61Ni", "quadrupole_coupling_size_MHz": 6.04, "highest_NQR_line_MHz": 3.21}, "Ni3": {"Vzz_1e21_V_per_m2": 1.45, "asymmetry": 0.27, "isotope": "61Ni", "quadrupole_coupling_size_MHz": 5.69, "highest_NQR_line_MHz": 2.88}, "Ni4": {"Vzz_1e21_V_per_m2": 1.81, "asymmetry": 0.17, "isotope": "61Ni", "quadrupole_coupling_size_MHz": 7.08, "highest_NQR_line_MHz": 3.56}, "Ni5": {"Vzz_1e21_V_per_m2": 2.22, "asymmetry": 0.9, "isotope": "61Ni", "quadrupole_coupling_size_MHz": 8.71, "highest_NQR_line_MHz": 4.9}, "Ni6": {"Vzz_1e21_V_per_m2": 1.12, "asymmetry": 0.82, "isotope": "61Ni", "quadrupole_coupling_size_MHz": 4.38, "highest_NQR_line_MHz": 2.42}, "Pt1": {"Vzz_1e21_V_per_m2": 3.97, "asymmetry": 0.55, "Vzz_axis": "towards a neighbouring Ni"}, "Pt2": {"Vzz_1e21_V_per_m2": 4.5, "asymmetry": 0.18, "Vzz_axis": "at 26° to its shortest bond (to Ni)"}, "Pt3": {"Vzz_1e21_V_per_m2": -3.89, "asymmetry": 0.94, "Vzz_axis": "along b (towards a neighbouring Pt)"}, "Pt4": {"Vzz_1e21_V_per_m2": 4.11, "asymmetry": 0.92, "Vzz_axis": "at 56° to its shortest bond (to Ni)"}, "Pt5": {"Vzz_1e21_V_per_m2": 4.24, "asymmetry": 0.51, "Vzz_axis": "at 34° to its shortest bond (to Ni)"}, "Pt6": {"Vzz_1e21_V_per_m2": 5.26, "asymmetry": 0.39, "Vzz_axis": "at 35° to its shortest bond (to Ni)"}}}, "ground_state": {"method": "r²SCAN", "program": "our DFT code", "energy_above_hull_meV_per_atom": 37, "magnetic_order": "ferromagnetic"}, "notes_on_the_results": {"notes": ["At Pt3, a coarser mesh of k-points changes the gradient by 5%.", "At Pt4, a coarser mesh of k-points changes the gradient by 6%.", "By Löwdin's projections in our DFT code, Pt2's d orbitals hold 9.02 electrons, and dxy + dx²−y² − (dxz + dyz)/2 − dz² is −0.05, with z along the axis of Vzz; Pt5's d orbitals hold 9.04 electrons, and dxy + dx²−y² − (dxz + dyz)/2 − dz² is −0.04, with z along the axis of Vzz; Pt6's d orbitals hold 9.04 electrons, and dxy + dx²−y² − (dxz + dyz)/2 − dz² is −0.08, with z along the axis of Vzz. These counts move charge from anions to cations, so they compare only between sites with like neighbours, and to about 0.03 electron. A positive imbalance makes Vzz more positive, but uneven p orbitals, which aren't counted, often outweigh it.", "The gradient at Pt1, Pt2, Pt3, Pt4, Pt5 and Pt6 is what is left of large parts that cancel.", "The gradient at Ni1, Ni2, Ni3, Ni4, Ni5 and Ni6 is less sure than the known error says. In our repeats of gradients over 0.3 × 10²¹ V/m² that passed our other checks, our DFT code's and VASP's sizes differed by over a quarter at 17 of 48 sites of Ni, against 4% of the sites of most other elements.", "At Ni1, Ni2, Ni3, Ni4, Ni5 and Ni6, a coarser mesh of k-points may change the gradient by up to a quarter, or by 0.04 × 10²¹ V/m² where it is small.", "We haven't compared a gradient at Pt1, Pt2, Pt3, Pt4, Pt5 and Pt6 with measurement, so the known error doesn't cover it.", "Where the asymmetry is near 1, Vzz's sign and axis say little.", "The remaining notes are on the crystal's structure and ground state.", "The crystal lies 37 meV per atom above another structure of this formula, one from the Materials Project in space group P4/mmm."]}, "run_times": {"this_property": ["Our DFT code, r²SCAN single point with electric field gradients (12 atoms, 1,176 k-points, spin-polarised): 7.9 min on 16 vCPUs (Intel Xeon).", "Our DFT code, r²SCAN single point with electric field gradients on a coarser k-mesh as a check (12 atoms, 576 k-points, spin-polarised): 2.4 min on 16 vCPUs (Intel Xeon).", "Our DFT code, r²SCAN single point (12 atoms, 648 k-points, spin-polarised): 3.6 min on 16 vCPUs (AMD EPYC).", "Together these used 3.7 vCPU-hours."]}}